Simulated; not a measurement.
{"formula": "ZnTcF6", "space_group": "R-3", "property": "refractive index and optical absorption", "method": {"name": "r²SCAN by independent particles, moved to HSE06's gap, without excitons, local fields, phonons or spin–orbit coupling", "program": "dft", "known_error": "We have no test on magnets, and in our tests on 54 other crystals with direct gaps over 1.2 eV, it missed the refractive index measured below the gap by 3% on average."}, "notes": ["In a magnet one shift for all transitions is crude, and those within an ion's own shell, which colour many such crystals, are missing.", "The onsets share the error of HSE06's gap. In our one test on a magnet of a 4d or 5d metal HSE06's gap was about 2 eV wider than the measured one, and in 44 magnetic insulators of 3d metals it missed by 0.7 eV on average.", "Coordinates of k are in the reciprocal axes of the conventional cell.", "The remaining notes are on the crystal's structure and ground state.", "r²SCAN can choose the wrong magnetic order, or give one to a crystal that really has none."], "caution": "The crystal's structure or ground state is in some doubt; see the notes after the results.", "structure": {"cell": {"a": 5.076, "c": 13.815}, "sites": [["Zn", "3a", 0, 0, 0], ["Tc", "3b", 0, 0, 0.5], ["F", "18f", 0.0073, 0.372, 0.2484]], "relaxed_in": "r²SCAN", "starting_structure": "a calculated one from the Alexandria database"}, "values": {"refractive_index_at_long_wavelengths": 1.62, "electronic_permittivity": 2.61, "refractive_index_at_589_nm": 1.63, "refractive_index_at_589_nm_by_polarisation": {"across c": 1.63, "along c": 1.64}, "birefringence_at_long_wavelengths": 0.011, "birefringence_at_589_nm": 0.012, "abbe_number": 48, "onset_of_direct_absorption_at_1_per_μm_eV": 5.46, "onset_above_band_gap_eV": 1.27, "onset_of_direct_absorption_at_10_per_μm_eV": 6.4, "direct_absorption_at_589_nm_per_μm": 0, "efficiency_of_an_ideal_solar_cell_0.5_μm_thick_by_direct_absorption_percent": 0.0}, "ground_state": {"method": "r²SCAN", "program": "dft", "energy_above_hull_meV_per_atom": 0, "magnetic_order": "ferromagnetic", "kind_of_order_is_decided_in_this_method": false}, "notes_on_the_results": {"notes": ["Every transition is moved up by 1.61 eV, which makes the least direct gap 5.09 eV, as in HSE06. The band gap in HSE06 is 4.19 eV, and without a phonon or the flip of a spin nothing is absorbed between the two.", "The transition across r²SCAN's least direct gap, at the zone-boundary point k = (0, 0.5, 1), is forbidden or nearly so: its Kane energy 2|p|²/m is under 0.01 eV. The first transition at that point whose mean Kane energy is 1 eV or more lies 2.52 eV higher.", "Direct absorption that is under 1 per μm, but can still matter in a thick piece, begins at the least direct gap of 5.09 eV.", "The polarisations' onsets lie close together: their spread, from where one reaches 1 per μm to where all do, is 0.01 eV.", "Up to 12 eV, the mean ε₂, smoothed by 0.1 eV, has 5 peaks, of which the lowest in energy and the most prominent are 1.3 at 6.6 eV, 3.6 at 7.7 eV, 2.9 at 9.2 eV and 2.8 at 10.1 eV.", "The remaining notes are on the crystal's structure and ground state.", "The magnetic order is undecided, since the lowest states are too close to rank with confidence.", "The gap depends on the order: in r²SCAN and on the same k-points, another state, with opposed spins and no net moment, has a gap that is 0.12 eV wider.", "Without a U, the gap in r²SCAN of a compound with moments on an open d shell can be several times too narrow."]}, "run_times": {"this_property": ["HSE06 single point (8 atoms, 4×4×4 k-mesh, spin-polarised): 12 s on 16 vCPUs (Intel Xeon).", "r²SCAN single point with independent-particle optics (8 atoms, 8×8×8 k-mesh, 65 bands, k·p interpolation between the k-points, spin-polarised): 80 s on 4 vCPUs (Intel Xeon).", "r²SCAN single point with independent-particle optics (8 atoms, 8×8×8 k-mesh, 1 k-point for the optics, 18 empty bands, spin-polarised): 60 s on 4 vCPUs (Intel Xeon).", "Together these used 13 vCPU-minutes."]}}